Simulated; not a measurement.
{"formula": "CdBr2·2H2O", "space_group": "C2/m", "property": "relaxed structure and formation energy", "method": {"name": "r²SCAN+rVV10", "program": "dft", "known_error": "On molecular and organic crystals with hydrogen in our tests, none with a Hubbard U, it put 14 formation energies 0.1 eV per atom below their measured enthalpies, and made volumes 5% too small, on average. Its competing phases and elements may have used any of our builds. Put on one zero, their energies agreed within 0.13 meV per atom in nine of ten, but about one magnetic run in fifty ended in another state."}, "notes": ["The hull is built from a list of measured and predicted phases of these elements, in the same method. Most of those were relaxed by a learned potential and then loosely by DFT, which in a few left the potential's cell as it was.", "The formation energy leaves out zero-point energy, which matters with so much hydrogen.", "The formation energy is relative to hcp Cd, O₂ molecules, H₂ molecules and solid Br₂.", "Our list of phases has no other structure of this formula, so none was compared.", "The gap in r²SCAN+rVV10 is typically 20 to 30% too narrow, by our tests."], "structure": {"cell": {"a": 7.653, "b": 9.261, "c": 3.924, "beta": 97.02}, "sites": [["Cd", "2a", 0, 0, 0], ["O", "4g", 0, 0.2469, 0], ["H", "8j", 0.0771, 0.3091, 0.1505], ["Br", "4i", 0.2541, 0, 0.5554]], "relaxed_in": "r²SCAN+rVV10", "before_relaxation": {"source": "a calculated one from the Alexandria database", "space_group": "C2/m", "cell": {"a": 8.136, "b": 9.561, "c": 4.027, "beta": 101.95}, "sites": [["Cd", "2a", 0, 0, 0], ["O", "4g", 0, 0.2458, 0], ["H", "8j", 0.0824, 0.307, 0.1437], ["Br", "4i", 0.2431, 0, 0.6002]]}}, "values": {"formation_energy_eV_per_atom": -1.04, "energy_above_hull_meV_per_atom": 21, "cohesive_energy_eV_per_atom": 3.19, "band_gap_eV": 3.63, "gap_is_direct": false, "least_direct_gap_eV": 3.66, "density_g_per_cm3": 3.71, "volume_Å3_per_atom": 15.34, "magnetic_order": "none", "dimensions_of_bonding": 1, "is_polar": false, "nearest_neighbours_Å": {"O–H": 0.97, "Cd–O": 2.29, "H–Br": 2.4}, "neighbours": {"Cd": "2 O at 2.29 Å (180° apart) and 4 Br (2 at 2.74 and 2 at 2.77 Å) [CdO₂Br₄ octahedron]", "O": "2 H at 0.97 Å (107° apart) and 1 Cd at 2.29 Å", "H": "1 O at 0.97 Å, facing 1 Br at 2.40 Å (O–H···Br 169°)", "Br": "2 H at 2.40 Å (bonded to other atoms) and 2 Cd at 2.74 and 2.77 Å (Cd–Br–Cd 91°)"}, "shortest_distances_of_other_pairs_Å": {"Cd–Cd": 3.92}, "lowest_mixture_of_other_formulas": [{"formula": "H2O", "space_group": "R-3", "share_of_atoms": 0.667, "formation_energy_eV_per_atom": -1.067, "structure_is_from": "the Materials Project"}, {"formula": "CdBr2", "space_group": "P6_3mc", "share_of_atoms": 0.333, "formation_energy_eV_per_atom": -1.048, "structure_is_from": "the Materials Project"}], "energy_above_that_mixture_meV_per_atom": 21}, "notes_on_the_results": {"notes": ["DFT reaches this structure both by itself and after a learned potential has taken the relaxation's first steps. No distortion of lower symmetry was looked for, except any that an order of spins or orbitals brings, so the crystal may be unstable against one.", "Through its 2 O and 4 Br, Cd shares edges with 2 Cd.", "The strongest bonds, judged by their lengths, form chains, and the shortest contact between those is H–Br at 2.40 Å. Between atoms other than H it is O–Br at 3.36 Å.", "No moments survive from a start with parallel spins.", "The band gap is indirect, from the zone-boundary point k = (0, 0, 0.5) to Γ. The least direct gap lies at Γ. Here k is in the reciprocal axes of the conventional cell."]}, "run_times": {"relaxation_and_ground_state": ["The learned potential PET-MAD, first guess at the structure, which DFT may not use (9 atoms): 12 s on 4 vCPUs (AMD EPYC).", "r²SCAN+rVV10 single point, 2 runs (9 atoms, spin-polarised): 18 s (72 k-points) and 19 s (75 k-points) on 4 vCPUs (Intel Xeon).", "r²SCAN+rVV10 relaxation, 2 runs (9 atoms): 6 s (288 k-points, 2 steps) and 8 s (72 k-points, 9 steps) on 16 vCPUs (Intel Xeon).", "r²SCAN+rVV10 relaxation, 2 runs (9 atoms): 8 s (54 k-points, 4 steps) and 13 s (45 k-points, 7 steps) on 4 vCPUs (Intel Xeon).", "r²SCAN+rVV10 single point with band energies (9 atoms, 72 k-points, bands at 132 k-points): 6 s on 16 vCPUs (Intel Xeon).", "r²SCAN+rVV10 single point with band energies (9 atoms, 72 k-points, bands at 10 k-points): 11 s on 4 vCPUs (Intel Xeon).", "Together these used 11 vCPU-minutes."]}}